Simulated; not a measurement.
{"material": "Ag on GaP(110)", "family": "semiconductors under one contact", "design": {"semiconductor": "GaP", "face": "(110)", "contact": "Ag"}, "name": "Ag on GaP(110)", "semiconductor": "GaP", "semiconductor_face": "(110)", "contact": "Ag", "contact_structure": "fcc", "contact_space_group": "Fm-3m", "spin": "none, so any magnetic order is left out", "terminating_element": null, "segregated_element": null, "method": "Periodic cells of alternating semiconductor and contact, each with two interfaces and its own orientation of the contact, which takes the strain. The learned potential PET-MAD chose each cell's endings and arrangement. Our DFT code then relaxed all but the semiconductor's middle in r²SCAN (PAW, 480 eV). A barrier joins r²SCAN's Fermi level to the bulk's HSE06 band edges through the electrostatic potential in that middle, with spin–orbit coupling in the valence edge. It and the interface energy are means of the cell's two interfaces. The interface energy is against the bulk semiconductor and the strained contact, whose strain energy is the learned potential's, at the chemical potentials given, which are in the middle of any range that is left free, and against the pure element for any added atoms. That with no reservoir has each cell at the potentials that favour it least, of those that the two crystals allow. A relaxation has settled once its forces are under 0.12 eV/Å and the next step promises under 0.03 eV, or once they are under 0.35 eV/Å and two steps have gained under 0.03 eV.", "check_against_measurements": {"summary": "The calculated electron barriers were compared with 84 published values, for cleanly laid metals and a few silicides on 16 semiconductors, and their difference between two semiconductors under one contact was 0.42 eV off (root mean square), or 0.38 eV without two partly finished cases. Diamond, SiC, GaN and ZnO were then set aside, as their barriers had been 0.6 to 1.2 eV off in separate checks of changing the contact, and on the other eleven it was 0.30 eV off, against 0.58 eV for predicting none, with barriers that were 0.16 eV too low on average, and nearly 0.4 eV on ZnS, ZnTe and CdTe. The difference between two contacts on one III–V crystal was worse than predicting none, and so was that between two nitrides or other such compounds on Si or Ge. On Ge, counting a later comparison, six of the seven contacts that were calculated under 0.35 eV measure 0.49 to 0.60. The ordered alloys, InAs, GaSb, AlSb, AlP, BP, BAs, BeTe, CdSe, the polar faces of CdS, compound contacts on any of these but Si and Ge, hole barriers, interface energies and the effect of changing the face are unchecked.", "properties": {"electron barrier": {"bar": "missed, with an error in a change of 0.42 eV, against a bar of 0.40 and 1.50 for predicting no change, once two partly finished cases are counted", "least_change_taken_as_resolved": "0.45 eV"}}, "failed": {"a barrier's change between two contacts on one III–V crystal": "an error in a change of 0.22 eV, against a bar of 0.40 and 0.17 for predicting no change", "a barrier's change between two nitrides or other such compounds on Si or Ge": "an error in a change of 0.36 eV, against a bar of 0.40 and 0.26 for predicting no change"}}, "notes": ["every interface is clean and at 0 K; the search lets the outer 3 to 4 Å of each crystal mix, which for a reactive metal can take up most or all of the contact, as that may be only 11 Å thick", "the search is short and can miss the lowest arrangement, and the barriers have no image lowering or band bending", "the k-mesh is shifted to leave out the zone's centre, so states at a band's very edge aren't sampled; a negative barrier means that the Fermi level lies in the band, and its size is rough", "VASP supplied the band edges' small steps from the k-mesh to the true extrema, and the spin–orbit shift"], "electron_barrier_eV": 1.4, "hole_barrier_eV": 0.83, "hse06_band_gap_eV": 2.23, "interface_energy_J_per_m2": 1.0, "interface_energy_with_no_reservoir_J_per_m2": 1.0, "values_are": "means over the cells", "cells_without_a_result": 0, "barrier_standard_error_eV": 0.07, "barrier_standard_error_is": "from the 0.14 eV by which such a contact's cells usually scatter", "chemical_potentials_against_the_elements_eV": {"Ga": -0.53, "P": -0.53, "Ag": 0.0}, "cells": [{"contact_face": "(111)", "contact_strains_percent": [5.6, -0.9], "area_angstrom2": 84.0, "formula": "Ag66Ga52P52", "electron_barrier_eV": 1.38, "hole_barrier_eV": 0.85, "interface_energy_J_per_m2": 0.98, "k_mesh": [4, 4, 1], "largest_force_eV_per_angstrom": 0.037, "relaxation_settled": true, "thickest_mixed_layer_angstrom": 0.0, "contact_atoms": 66, "contact_atoms_over_3.6_angstrom_from_the_semiconductors": 44, "structure_from_the_learned_potential": {"lattice_angstrom": [[7.707, 0.0, 0.0], [0.0, 10.9, 0.0], [3.613, 4.84, 39.316]], "species": ["Ag", "Ag", "Ag", "Ag", "Ag", "Ag", "Ag", "Ag", "Ag", "Ag", "Ag", "Ag", "Ag", "Ag", "Ag", "Ag", "Ag", "Ag", "Ag", "Ag", "Ag", "Ag", "P", "P", "P", "Ga", "Ga", "Ga", "P", "Ga", "P", "P", "P", "Ga", "P", "Ga", "Ga", "Ga", "Ga", "Ga", "Ga", "Ga", "P", "P", "P", "P", "Ga", "P", "Ga", "P", "Ga", "P", "Ga", "P", "Ga", "P", "Ga", "P", "Ga", "P", "Ga", "P", "Ga", "P", "Ga", "P", "Ga", "P", "Ga", "P", "Ga", "P", "Ga", "P", "Ga", "P", "Ga", "P", "Ga", "P", "Ga", "P", "Ga", "P", "Ga", "P", "Ga", "P", "Ga", "P", "Ga", "P", "Ga", "P", "Ga", "P", "Ga", "P", "Ga", "P", "Ga", "P", "P", "P", "P", "P", "Ga", "Ga", "Ga", "Ga", "Ga", "Ga", "Ga", "Ga", "P", "P", "P", "P", "Ga", "P", "Ga", "Ga", "Ga", "P", "P", "P", "Ag", "Ag", "Ag", "Ag", "Ag", "Ag", "Ag", "Ag", "Ag", "Ag", "Ag", "Ag", "Ag", "Ag", "Ag", "Ag", "Ag", "Ag", "Ag", "Ag", "Ag", "Ag", "Ag", "Ag", "Ag", "Ag", "Ag", "Ag", "Ag", "Ag", "Ag", "Ag", "Ag", "Ag", "Ag", "Ag", "Ag", "Ag", "Ag", "Ag", "Ag", "Ag", "Ag", "Ag"], "cartesian_positions_angstrom": [[3.191, 3.895, -16.173], [6.74, 7.826, -16.178], [0.38, 2.88, -16.165], [7.439, 10.849, -16.174], [6.021, 4.89, -16.16], [1.146, 5.861, -16.163], [1.809, 8.862, -16.155], [3.912, 6.821, -16.14], [2.523, 0.854, -16.122], [4.63, 9.818, -16.13], [5.269, 1.83, -16.112], [2.083, 2.51, -13.914], [4.904, 3.526, -13.938], [6.38, 9.542, -13.921], [0.062, 4.657, -13.904], [3.475, 8.436, -13.878], [0.776, 7.472, -13.821], [5.699, 6.637, -13.767], [6.946, 1.589, -13.752], [1.393, 10.635, -13.73], [2.922, 5.585, -13.649], [4.215, 0.581, -13.533], [0.076, 9.655, -11.643], [3.782, 4.137, -11.633], [3.95, 9.712, -11.618], [5.828, 8.234, -11.565], [2.012, 8.287, -11.532], [5.739, 2.713, -11.507], [7.666, 4.072, -11.529], [1.887, 2.783, -11.327], [1.962, 6.834, -9.676], [5.806, 6.831, -9.673], [5.761, 1.352, -9.61], [3.879, 5.47, -9.667], [1.924, 1.319, -9.553], [0.026, 5.478, -9.649], [7.69, 10.9, -9.636], [3.857, 10.892, -9.58], [1.928, 8.166, -7.713], [5.786, 8.165, -7.706], [5.795, 2.749, -7.7], [1.936, 2.747, -7.67], [3.867, 4.106, -7.728], [0.014, 4.115, -7.711], [7.704, 9.526, -7.716], [3.857, 9.514, -7.686], [0.002, -0.004, -5.784], [5.783, 6.806, -5.78], [0.004, 5.453, -5.772], [5.788, 1.367, -5.785], [3.862, 0.002, -5.774], [1.928, 6.811, -5.782], [3.856, 5.451, -5.782], [1.931, 1.359, -5.77], [1.927, 2.725, -3.854], [0.0, 9.538, -3.854], [1.927, 8.175, -3.854], [0.0, 4.088, -3.854], [5.781, 2.725, -3.854], [3.854, 9.538, -3.854], [5.781, 8.175, -3.854], [3.854, 4.088, -3.854], [3.854, 5.45, -1.927], [1.927, 1.362, -1.927], [3.854, 0.0, -1.927], [1.927, 6.812, -1.927], [0.0, 5.45, -1.927], [5.781, 1.362, -1.927], [0.0, 0.0, -1.927], [5.781, 6.812, -1.927], [5.781, 8.175, 0.0], [3.854, 4.088, 0.0], [5.781, 2.725, 0.0], [3.854, 9.538, 0.0], [1.927, 8.175, 0.0], [0.0, 4.088, 0.0], [1.927, 2.725, 0.0], [0.0, 9.538, 0.0], [0.0, 0.0, 1.927], [5.781, 6.812, 1.927], [0.0, 5.45, 1.927], [5.781, 1.362, 1.927], [3.854, 0.0, 1.927], [1.927, 6.812, 1.927], [3.854, 5.45, 1.927], [1.927, 1.362, 1.927], [1.927, 2.725, 3.854], [0.0, 9.538, 3.854], [1.927, 8.175, 3.854], [0.0, 4.088, 3.854], [5.781, 2.725, 3.854], [3.854, 9.538, 3.854], [5.781, 8.175, 3.854], [3.854, 4.088, 3.854], [3.854, 5.45, 5.776], [1.921, 1.358, 5.78], [3.849, -0.003, 5.784], [1.924, 6.807, 5.77], [-0.004, 5.444, 5.786], [5.776, 1.353, 5.778], [-0.003, -0.0, 5.774], [5.781, 6.813, 5.784], [3.845, 4.059, 7.684], [-0.001, 9.554, 7.709], [7.693, 4.07, 7.714], [3.853, 9.543, 7.723], [1.92, 8.185, 7.678], [5.782, 8.187, 7.704], [5.774, 2.71, 7.704], [1.916, 2.71, 7.712], [3.835, 5.435, 9.582], [7.671, 5.436, 9.641], [0.009, 10.915, 9.648], [3.863, 10.903, 9.662], [1.903, 6.761, 9.563], [5.744, 6.79, 9.615], [5.787, 1.364, 9.661], [1.945, 1.366, 9.665], [1.877, 8.216, 11.351], [7.656, 9.513, 11.528], [5.732, 8.152, 11.512], [1.975, 2.811, 11.523], [5.782, 2.764, 11.55], [3.904, 4.239, 11.612], [3.776, 9.576, 11.63], [0.036, 4.172, 11.639], [4.171, 6.0, 13.536], [2.917, 11.01, 13.641], [1.353, 5.115, 13.736], [6.928, 7.004, 13.752], [5.686, 1.151, 13.755], [0.757, 1.982, 13.812], [3.458, 2.942, 13.869], [0.052, 10.077, 13.905], [6.331, 4.038, 13.907], [4.87, 8.91, 13.941], [2.039, 7.899, 13.934], [3.104, 4.735, 16.084], [5.885, 5.704, 16.126], [4.55, 10.669, 16.125], [2.418, 1.677, 16.139], [1.757, 9.688, 16.15], [6.641, 8.682, 16.163], [0.337, 3.712, 16.169], [5.204, 2.74, 16.164], [0.955, 6.644, 16.172], [7.316, 0.755, 16.18], [3.795, 7.623, 16.178], [5.531, 7.357, 18.483], [2.706, 6.353, 18.49], [7.61, 5.369, 18.501], [6.226, 10.335, 18.5], [3.426, 9.336, 18.48], [0.623, 8.349, 18.489], [6.92, 2.41, 18.498], [4.128, 1.409, 18.478], [1.326, 0.43, 18.497], [4.813, 4.4, 18.477], [2.031, 3.39, 18.472], [5.112, 9.022, 20.815], [2.297, 8.017, 20.838], [7.216, 7.035, 20.845], [5.821, 1.106, 20.833], [3.027, 11.006, 20.816], [0.219, 10.023, 20.826], [6.525, 4.074, 20.831], [3.722, 3.087, 20.814], [0.916, 2.088, 20.834], [4.428, 6.061, 20.821], [1.613, 5.059, 20.829]]}, "structure_relaxed_in_r2scan": {"lattice_angstrom": [[7.707, 0.0, 0.0], [0.0, 10.9, 0.0], [3.682, 4.825, 39.276]], "species": ["Ag", "Ag", "Ag", "Ag", "Ag", "Ag", "Ag", "Ag", "Ag", "Ag", "Ag", "Ag", "Ag", "Ag", "Ag", "Ag", "Ag", "Ag", "Ag", "Ag", "Ag", "Ag", "P", "P", "P", "Ga", "Ga", "Ga", "P", "Ga", "P", "P", "P", "Ga", "P", "Ga", "Ga", "Ga", "Ga", "Ga", "Ga", "Ga", "P", "P", "P", "P", "Ga", "P", "Ga", "P", "Ga", "P", "Ga", "P", "Ga", "P", "Ga", "P", "Ga", "P", "Ga", "P", "Ga", "P", "Ga", "P", "Ga", "P", "Ga", "P", "Ga", "P", "Ga", "P", "Ga", "P", "Ga", "P", "Ga", "P", "Ga", "P", "Ga", "P", "Ga", "P", "Ga", "P", "Ga", "P", "Ga", "P", "Ga", "P", "Ga", "P", "Ga", "P", "Ga", "P", "Ga", "P", "P", "P", "P", "P", "Ga", "Ga", "Ga", "Ga", "Ga", "Ga", "Ga", "Ga", "P", "P", "P", "P", "Ga", "P", "Ga", "Ga", "Ga", "P", "P", "P", "Ag", "Ag", "Ag", "Ag", "Ag", "Ag", "Ag", "Ag", "Ag", "Ag", "Ag", "Ag", "Ag", "Ag", "Ag", "Ag", "Ag", "Ag", "Ag", "Ag", "Ag", "Ag", "Ag", "Ag", "Ag", "Ag", "Ag", "Ag", "Ag", "Ag", "Ag", "Ag", "Ag", "Ag", "Ag", "Ag", "Ag", "Ag", "Ag", "Ag", "Ag", "Ag", "Ag", "Ag"], "cartesian_positions_angstrom": [[3.189, 3.914, -16.166], [6.723, 7.822, -16.159], [0.355, 2.889, -16.163], [7.427, 10.857, -16.172], [6.009, 4.903, -16.156], [1.126, 5.847, -16.171], [1.794, 8.875, -16.138], [3.89, 6.815, -16.134], [2.502, 0.842, -16.128], [4.618, 9.836, -16.125], [5.252, 1.819, -16.107], [2.055, 2.493, -13.957], [4.884, 3.526, -13.948], [6.385, 9.536, -13.925], [0.062, 4.675, -13.889], [3.492, 8.461, -13.897], [0.806, 7.458, -13.839], [5.699, 6.635, -13.759], [6.906, 1.579, -13.75], [1.366, 10.638, -13.716], [2.948, 5.593, -13.617], [4.184, 0.559, -13.531], [0.079, 9.618, -11.624], [3.81, 4.147, -11.591], [3.926, 9.679, -11.588], [5.816, 8.232, -11.569], [2.009, 8.248, -11.543], [5.741, 2.712, -11.528], [7.678, 4.064, -11.523], [1.915, 2.766, -11.395], [1.963, 6.827, -9.664], [5.814, 6.832, -9.671], [5.77, 1.356, -9.617], [3.889, 5.475, -9.654], [1.929, 1.328, -9.58], [0.029, 5.475, -9.653], [7.697, 10.904, -9.649], [3.86, 10.902, -9.588], [1.927, 8.176, -7.72], [5.793, 8.175, -7.716], [5.796, 2.747, -7.71], [1.936, 2.749, -7.695], [3.869, 4.104, -7.719], [0.013, 4.112, -7.713], [7.71, 9.539, -7.718], [3.861, 9.52, -7.69], [0.004, 0.0, -5.787], [5.785, 6.811, -5.784], [0.004, 5.454, -5.778], [5.788, 1.367, -5.785], [3.861, 0.003, -5.78], [1.93, 6.813, -5.785], [3.858, 5.452, -5.784], [1.933, 1.364, -5.779], [1.927, 2.725, -3.854], [0.0, 9.538, -3.854], [1.927, 8.175, -3.854], [0.0, 4.088, -3.854], [5.781, 2.725, -3.854], [3.854, 9.538, -3.854], [5.781, 8.175, -3.854], [3.854, 4.088, -3.854], [3.854, 5.45, -1.927], [1.927, 1.362, -1.927], [3.854, 0.0, -1.927], [1.927, 6.812, -1.927], [0.0, 5.45, -1.927], [5.781, 1.362, -1.927], [0.0, 0.0, -1.927], [5.781, 6.812, -1.927], [5.781, 8.175, 0.0], [3.854, 4.088, 0.0], [5.781, 2.725, 0.0], [3.854, 9.538, 0.0], [1.927, 8.175, 0.0], [0.0, 4.088, 0.0], [1.927, 2.725, 0.0], [0.0, 9.538, 0.0], [0.0, 0.0, 1.927], [5.781, 6.812, 1.927], [0.0, 5.45, 1.927], [5.781, 1.362, 1.927], [3.854, 0.0, 1.927], [1.927, 6.812, 1.927], [3.854, 5.45, 1.927], [1.927, 1.362, 1.927], [1.927, 2.725, 3.854], [0.0, 9.538, 3.854], [1.927, 8.175, 3.854], [0.0, 4.088, 3.854], [5.781, 2.725, 3.854], [3.854, 9.538, 3.854], [5.781, 8.175, 3.854], [3.854, 4.088, 3.854], [3.852, 5.454, 5.778], [1.92, 1.363, 5.785], [3.848, 0.001, 5.785], [1.922, 6.815, 5.781], [-0.005, 5.448, 5.789], [5.775, 1.362, 5.786], [-0.006, 0.004, 5.778], [5.78, 6.817, 5.787], [3.842, 4.075, 7.69], [-0.006, 9.563, 7.713], [7.694, 4.086, 7.722], [3.85, 9.548, 7.719], [1.915, 8.196, 7.701], [5.78, 8.193, 7.715], [5.772, 2.726, 7.72], [1.913, 2.724, 7.722], [3.828, 5.455, 9.59], [7.668, 5.448, 9.657], [-0.0, 10.933, 9.65], [3.861, 10.913, 9.656], [1.897, 6.78, 9.592], [5.744, 6.802, 9.624], [5.778, 1.381, 9.672], [1.94, 1.373, 9.663], [1.874, 8.237, 11.398], [7.643, 9.532, 11.517], [5.724, 8.159, 11.534], [1.971, 2.791, 11.543], [5.765, 2.777, 11.572], [3.877, 4.232, 11.585], [3.784, 9.59, 11.603], [0.035, 4.151, 11.626], [4.175, 5.969, 13.559], [2.933, 11.025, 13.63], [1.335, 5.124, 13.737], [6.893, 7.0, 13.764], [5.689, 1.155, 13.766], [0.782, 1.97, 13.83], [3.484, 2.967, 13.886], [0.042, 10.07, 13.905], [6.353, 4.031, 13.926], [4.842, 8.917, 13.955], [2.026, 7.878, 13.964], [3.095, 4.732, 16.09], [5.869, 5.691, 16.135], [4.529, 10.668, 16.132], [2.416, 1.691, 16.14], [1.748, 9.689, 16.159], [6.632, 8.688, 16.167], [0.341, 3.713, 16.174], [5.21, 2.747, 16.168], [0.937, 6.638, 16.181], [7.303, 0.752, 16.181], [3.791, 7.627, 16.193], [5.544, 7.351, 18.475], [2.706, 6.353, 18.482], [7.612, 5.368, 18.504], [6.222, 10.338, 18.504], [3.424, 9.325, 18.484], [0.62, 8.344, 18.481], [6.938, 2.409, 18.484], [4.139, 1.422, 18.457], [1.339, 0.44, 18.491], [4.814, 4.398, 18.489], [2.037, 3.39, 18.471], [5.14, 9.005, 20.791], [2.307, 8.007, 20.814], [7.236, 7.024, 20.838], [5.848, 1.114, 20.814], [3.059, 11.009, 20.79], [0.248, 10.029, 20.794], [6.541, 4.063, 20.804], [3.74, 3.076, 20.801], [0.942, 2.086, 20.82], [4.444, 6.064, 20.799], [1.639, 5.054, 20.801]]}}, {"contact_face": "(100)", "contact_strains_percent": [5.0, -1.1], "area_angstrom2": 105.0, "formula": "Ag86Ga65P65", "electron_barrier_eV": 1.36, "hole_barrier_eV": 0.88, "interface_energy_J_per_m2": 1.05, "k_mesh": [4, 2, 1], "largest_force_eV_per_angstrom": 0.057, "relaxation_settled": true, "thickest_mixed_layer_angstrom": 0.0, "contact_atoms": 86, "contact_atoms_over_3.6_angstrom_from_the_semiconductors": 60, "structure_from_the_learned_potential": {"lattice_angstrom": [[-7.707, 5.45, 0.0], [-3.854, -10.9, 0.0], [1.896, -1.838, 39.791]], "species": ["Ag", "Ag", "Ag", "Ag", "Ag", "Ag", "Ag", "Ag", "Ag", "Ag", "Ag", "Ag", "Ag", "Ag", "Ag", "Ag", "Ag", "Ag", "Ag", "Ag", "Ag", "Ag", "Ag", "Ag", "Ag", "P", "P", "Ga", "P", "P", "Ga", "Ga", "Ga", "Ga", "P", "P", "P", "P", "P", "P", "Ga", "Ga", "Ga", "Ga", "Ga", "Ga", "Ga", "Ga", "Ga", "Ga", "P", "P", "P", "P", "P", "Ga", "P", "Ga", "P", "Ga", "P", "Ga", "P", "Ga", "P", "Ga", "P", "Ga", "P", "Ga", "P", "Ga", "P", "Ga", "P", "Ga", "P", "Ga", "P", "Ga", "P", "Ga", "P", "Ga", "P", "Ga", "P", "Ga", "P", "Ga", "P", "Ga", "P", "Ga", "P", "Ga", "P", "Ga", "P", "Ga", "P", "Ga", "P", "Ga", "P", "Ga", "P", "Ga", "P", "Ga", "P", "Ga", "P", "Ga", "P", "Ga", "P", "Ga", "P", "Ga", "P", "Ga", "P", "Ga", "P", "P", "P", "P", "P", "P", "Ga", "Ga", "Ga", "Ga", "Ga", "Ga", "Ga", "Ga", "Ga", "Ga", "P", "P", "P", "P", "P", "P", "Ga", "Ga", "Ga", "Ga", "P", "P", "Ga", "P", "P", "Ag", "Ag", "Ag", "Ag", "Ag", "Ag", "Ag", "Ag", "Ag", "Ag", "Ag", "Ag", "Ag", "Ag", "Ag", "Ag", "Ag", "Ag", "Ag", "Ag", "Ag", "Ag", "Ag", "Ag", "Ag", "Ag", "Ag", "Ag", "Ag", "Ag", "Ag", "Ag", "Ag", "Ag", "Ag", "Ag", "Ag", "Ag", "Ag", "Ag", "Ag", "Ag", "Ag", "Ag", "Ag", "Ag", "Ag", "Ag", "Ag", "Ag", "Ag", "Ag", "Ag", "Ag", "Ag", "Ag", "Ag", "Ag", "Ag", "Ag", "Ag"], "cartesian_positions_angstrom": [[-7.625, -3.9, -15.976], [-9.479, -0.244, -15.926], [-10.519, -2.992, -15.912], [-6.625, -1.102, -15.913], [-3.694, -2.037, -15.874], [-8.483, 2.444, -15.861], [-2.789, 0.702, -15.85], [-7.606, 5.231, -15.856], [-4.696, -4.795, -15.856], [-8.628, -6.57, -15.855], [-5.745, -7.444, -15.821], [-5.647, 1.545, -15.788], [-5.727, -2.929, -14.05], [-8.551, -2.152, -14.006], [-3.625, -6.628, -13.971], [-6.61, 3.335, -13.898], [-2.576, -3.878, -13.887], [-1.771, -1.103, -13.866], [-4.83, -9.276, -13.791], [-3.758, 2.478, -13.761], [-4.643, -0.211, -13.779], [-6.989, -5.503, -13.762], [-9.769, -4.665, -13.652], [-7.53, 0.569, -13.634], [-4.709, -4.724, -12.299], [-7.755, 4.147, -11.693], [-7.712, -1.2, -11.674], [-9.572, -2.758, -11.612], [-7.641, -6.714, -11.628], [-3.842, -1.205, -11.604], [-1.997, -2.72, -11.572], [-5.796, -8.218, -11.52], [-5.748, 2.901, -11.409], [-5.785, -2.492, -11.42], [-3.841, -6.913, -11.445], [-9.602, -4.1, -9.666], [-5.777, 1.372, -9.646], [-5.766, -4.066, -9.622], [-1.937, -4.06, -9.632], [-1.919, 1.336, -9.611], [-7.689, 5.449, -9.69], [-7.731, 0.034, -9.66], [-7.675, -5.448, -9.615], [-3.844, 0.016, -9.618], [-3.825, -5.452, -9.558], [-9.619, -2.732, -7.721], [-5.768, -8.189, -7.693], [-5.781, 2.729, -7.702], [-1.919, -2.702, -7.702], [-5.778, -2.706, -7.677], [-7.694, 4.1, -7.732], [-7.708, -1.348, -7.731], [-7.694, -6.825, -7.705], [-3.855, -1.355, -7.698], [-3.844, -6.83, -7.666], [-3.854, 0.004, -5.773], [-5.779, -4.092, -5.775], [-7.703, -5.453, -5.779], [-5.782, 1.362, -5.782], [0.008, -0.001, -5.787], [-1.92, -4.08, -5.785], [-3.844, -5.441, -5.764], [-5.777, -9.547, -5.772], [-7.708, 0.001, -5.784], [-9.626, -4.09, -5.788], [-5.781, -8.175, -3.854], [-3.854, -1.362, -3.854], [-5.781, -2.725, -3.854], [-7.708, -6.812, -3.854], [-9.634, -2.725, -3.854], [-7.708, 4.088, -3.854], [-1.927, -2.725, -3.854], [-3.854, -6.812, -3.854], [-5.781, 2.725, -3.854], [-7.708, -1.362, -3.854], [-3.854, -5.45, -1.927], [-5.781, -9.538, -1.927], [-3.854, 0.0, -1.927], [-5.781, -4.088, -1.927], [-7.708, 0.0, -1.927], [-9.634, -4.088, -1.927], [-3.854, -10.9, -1.927], [-1.927, -4.088, -1.927], [-7.708, -5.45, -1.927], [-5.781, 1.362, -1.927], [-1.927, -2.725, 0.0], [-3.854, -6.812, 0.0], [-5.781, -8.175, 0.0], [-3.854, -1.362, 0.0], [-5.781, 2.725, 0.0], [-7.708, -1.362, 0.0], [-9.634, -2.725, 0.0], [-7.708, 4.088, 0.0], [-5.781, -2.725, 0.0], [-7.708, -6.812, 0.0], [-3.854, -10.9, 1.927], [-1.927, -4.088, 1.927], [-3.854, -5.45, 1.927], [-5.781, -9.538, 1.927], [-7.708, -5.45, 1.927], [-5.781, 1.362, 1.927], [-7.708, 0.0, 1.927], [-9.634, -4.088, 1.927], [-3.854, 0.0, 1.927], [-5.781, -4.088, 1.927], [-9.634, -2.725, 3.854], [-7.708, 4.088, 3.854], [-1.927, -2.725, 3.854], [-3.854, -6.812, 3.854], [-5.781, -2.725, 3.854], [-7.708, -6.812, 3.854], [-5.781, 2.725, 3.854], [-7.708, -1.362, 3.854], [-5.781, -8.175, 3.854], [-3.854, -1.362, 3.854], [-7.715, 0.0, 5.776], [-9.639, -4.097, 5.774], [-3.857, -10.906, 5.781], [-1.935, -4.092, 5.781], [-3.854, -0.004, 5.789], [-5.781, -4.084, 5.783], [-7.704, -5.444, 5.766], [-5.784, 1.35, 5.771], [-3.861, -5.453, 5.786], [-5.78, -9.544, 5.787], [-7.711, -6.838, 7.664], [-7.723, -1.362, 7.698], [-7.707, 4.068, 7.705], [-3.867, -6.806, 7.731], [-3.852, -1.359, 7.731], [-9.645, -2.715, 7.68], [-5.786, -2.708, 7.702], [-1.94, -2.73, 7.703], [-5.781, 2.704, 7.695], [-5.779, -8.191, 7.723], [-7.696, -5.466, 9.559], [-7.716, 0.004, 9.62], [-7.693, 5.44, 9.618], [-3.898, -5.427, 9.661], [-3.856, -0.013, 9.689], [-5.811, -4.071, 9.629], [-5.792, 1.325, 9.61], [-9.638, -4.077, 9.625], [-1.943, -4.091, 9.645], [-1.914, 1.337, 9.666], [-7.721, -6.928, 11.445], [-9.661, -2.5, 11.423], [-1.918, -2.559, 11.404], [-5.819, 2.66, 11.528], [-5.873, -2.739, 11.574], [-7.716, -1.217, 11.606], [-7.663, 4.169, 11.628], [-5.746, -8.227, 11.615], [-3.886, -6.665, 11.674], [-3.925, -1.317, 11.692], [-8.593, -4.736, 12.289], [-3.718, -4.897, 13.635], [-2.084, 0.762, 13.653], [-10.858, -5.531, 13.765], [-8.536, -0.231, 13.779], [-7.638, 2.455, 13.756], [-4.851, 1.604, 13.795], [-5.662, -1.12, 13.86], [-6.47, -3.891, 13.888], [-2.792, -2.138, 13.891], [-7.516, -6.642, 13.968], [-4.731, -7.615, 14.003], [-9.613, -2.95, 14.05], [-1.824, -3.925, 15.784], [-5.774, 3.435, 15.821], [-0.953, -1.142, 15.845], [-6.674, 0.68, 15.848], [-3.785, -0.243, 15.853], [-4.663, -3.024, 15.863], [-8.581, -4.814, 15.858], [-7.58, -2.055, 15.876], [-2.806, -6.568, 15.909], [-6.7, -8.461, 15.909], [-5.662, -5.711, 15.928], [-3.809, -9.369, 15.966], [-3.746, -4.795, 17.915], [-8.576, -0.239, 17.881], [-5.68, -1.166, 17.87], [-4.74, -7.527, 17.915], [-9.529, -2.981, 17.873], [-6.654, -3.886, 17.883], [-1.877, 0.641, 17.909], [-10.526, -5.718, 17.89], [-7.652, -6.613, 17.883], [-2.798, -2.091, 17.872], [-7.649, 2.48, 17.864], [-4.773, 1.577, 17.871], [-2.79, -6.623, 19.895], [-7.623, -2.066, 19.888], [-4.72, -2.984, 19.895], [-3.776, -9.344, 19.887], [-8.606, -4.791, 19.89], [-5.699, -5.71, 19.895], [-0.887, -1.168, 19.905], [-5.722, 3.376, 19.901], [-6.685, -8.431, 19.892], [-1.828, -3.885, 19.91], [-6.664, 0.66, 19.886], [-3.776, -0.258, 19.883], [-9.571, -2.982, 21.913], [-6.662, -3.892, 21.868], [-3.741, -4.804, 21.905], [-10.554, -5.69, 21.915], [-7.66, -6.62, 21.874], [-4.738, -7.538, 21.891], [-7.606, 2.466, 21.929], [-4.731, 1.545, 21.915], [-1.87, 0.662, 21.917], [-8.576, -0.255, 21.913], [-5.679, -1.158, 21.876], [-2.797, -2.058, 21.913]]}, "structure_relaxed_in_r2scan": {"lattice_angstrom": [[-7.707, 5.45, 0.0], [-3.854, -10.9, 0.0], [1.902, -1.767, 39.817]], "species": ["Ag", "Ag", "Ag", "Ag", "Ag", "Ag", "Ag", "Ag", "Ag", "Ag", "Ag", "Ag", "Ag", "Ag", "Ag", "Ag", "Ag", "Ag", "Ag", "Ag", "Ag", "Ag", "Ag", "Ag", "Ag", "P", "P", "Ga", "P", "P", "Ga", "Ga", "Ga", "Ga", "P", "P", "P", "P", "P", "P", "Ga", "Ga", "Ga", "Ga", "Ga", "Ga", "Ga", "Ga", "Ga", "Ga", "P", "P", "P", "P", "P", "Ga", "P", "Ga", "P", "Ga", "P", "Ga", "P", "Ga", "P", "Ga", "P", "Ga", "P", "Ga", "P", "Ga", "P", "Ga", "P", "Ga", "P", "Ga", "P", "Ga", "P", "Ga", "P", "Ga", "P", "Ga", "P", "Ga", "P", "Ga", "P", "Ga", "P", "Ga", "P", "Ga", "P", "Ga", "P", "Ga", "P", "Ga", "P", "Ga", "P", "Ga", "P", "Ga", "P", "Ga", "P", "Ga", "P", "Ga", "P", "Ga", "P", "Ga", "P", "Ga", "P", "Ga", "P", "Ga", "P", "P", "P", "P", "P", "P", "Ga", "Ga", "Ga", "Ga", "Ga", "Ga", "Ga", "Ga", "Ga", "Ga", "P", "P", "P", "P", "P", "P", "Ga", "Ga", "Ga", "Ga", "P", "P", "Ga", "P", "P", "Ag", "Ag", "Ag", "Ag", "Ag", "Ag", "Ag", "Ag", "Ag", "Ag", "Ag", "Ag", "Ag", "Ag", "Ag", "Ag", "Ag", "Ag", "Ag", "Ag", "Ag", "Ag", "Ag", "Ag", "Ag", "Ag", "Ag", "Ag", "Ag", "Ag", "Ag", "Ag", "Ag", "Ag", "Ag", "Ag", "Ag", "Ag", "Ag", "Ag", "Ag", "Ag", "Ag", "Ag", "Ag", "Ag", "Ag", "Ag", "Ag", "Ag", "Ag", "Ag", "Ag", "Ag", "Ag", "Ag", "Ag", "Ag", "Ag", "Ag", "Ag"], "cartesian_positions_angstrom": [[-7.605, -3.942, -16.018], [-9.472, -0.292, -15.935], [-10.505, -3.052, -15.915], [-6.632, -1.129, -15.94], [-3.685, -2.069, -15.875], [-8.494, 2.398, -15.873], [-2.792, 0.668, -15.874], [-7.612, 5.19, -15.866], [-4.691, -4.838, -15.85], [-8.628, -6.599, -15.848], [-5.769, -7.471, -15.806], [-5.643, 1.52, -15.801], [-5.726, -2.933, -14.086], [-8.528, -2.216, -14.029], [-3.603, -6.692, -13.99], [-6.625, 3.293, -13.906], [-2.545, -3.935, -13.874], [-1.758, -1.151, -13.895], [-4.892, -9.309, -13.811], [-3.791, 2.465, -13.759], [-4.616, -0.229, -13.783], [-7.104, -5.451, -13.721], [-9.862, -4.672, -13.601], [-7.514, 0.507, -13.652], [-4.736, -4.76, -12.388], [-7.746, 4.176, -11.666], [-7.7, -1.209, -11.662], [-9.579, -2.741, -11.627], [-7.639, -6.717, -11.605], [-3.843, -1.211, -11.592], [-1.982, -2.714, -11.602], [-5.787, -8.211, -11.576], [-5.757, 2.907, -11.417], [-5.774, -2.533, -11.456], [-3.847, -6.882, -11.427], [-9.602, -4.074, -9.663], [-5.779, 1.389, -9.642], [-5.767, -4.049, -9.607], [-1.934, -4.05, -9.644], [-1.917, 1.362, -9.628], [-7.687, 5.474, -9.681], [-7.727, 0.041, -9.664], [-7.678, -5.424, -9.613], [-3.844, 0.034, -9.632], [-3.833, -5.438, -9.562], [-9.616, -2.715, -7.724], [-5.766, -8.169, -7.711], [-5.78, 2.746, -7.708], [-1.921, -2.69, -7.718], [-5.777, -2.692, -7.679], [-7.696, 4.114, -7.732], [-7.704, -1.334, -7.727], [-7.694, -6.81, -7.706], [-3.853, -1.339, -7.704], [-3.841, -6.813, -7.662], [-3.85, 0.009, -5.777], [-5.778, -4.084, -5.772], [-7.703, -5.448, -5.78], [-5.78, 1.37, -5.783], [0.007, 0.005, -5.788], [-1.921, -4.071, -5.788], [-3.843, -5.436, -5.762], [-5.775, -9.534, -5.779], [-7.709, 0.007, -5.785], [-9.625, -4.082, -5.789], [-5.781, -8.175, -3.854], [-3.854, -1.362, -3.854], [-5.781, -2.725, -3.854], [-7.708, -6.812, -3.854], [-9.634, -2.725, -3.854], [-7.708, 4.088, -3.854], [-1.927, -2.725, -3.854], [-3.854, -6.812, -3.854], [-5.781, 2.725, -3.854], [-7.708, -1.362, -3.854], [-3.854, -5.45, -1.927], [-5.781, -9.538, -1.927], [-3.854, 0.0, -1.927], [-5.781, -4.088, -1.927], [-7.708, 0.0, -1.927], [-9.634, -4.088, -1.927], [-3.854, -10.9, -1.927], [-1.927, -4.088, -1.927], [-7.708, -5.45, -1.927], [-5.781, 1.362, -1.927], [-1.927, -2.725, 0.0], [-3.854, -6.812, 0.0], [-5.781, -8.175, 0.0], [-3.854, -1.362, 0.0], [-5.781, 2.725, 0.0], [-7.708, -1.362, 0.0], [-9.634, -2.725, 0.0], [-7.708, 4.088, 0.0], [-5.781, -2.725, 0.0], [-7.708, -6.812, 0.0], [-3.854, -10.9, 1.927], [-1.927, -4.088, 1.927], [-3.854, -5.45, 1.927], [-5.781, -9.538, 1.927], [-7.708, -5.45, 1.927], [-5.781, 1.362, 1.927], [-7.708, 0.0, 1.927], [-9.634, -4.088, 1.927], [-3.854, 0.0, 1.927], [-5.781, -4.088, 1.927], [-9.634, -2.725, 3.854], [-7.708, 4.088, 3.854], [-1.927, -2.725, 3.854], [-3.854, -6.812, 3.854], [-5.781, -2.725, 3.854], [-7.708, -6.812, 3.854], [-5.781, 2.725, 3.854], [-7.708, -1.362, 3.854], [-5.781, -8.175, 3.854], [-3.854, -1.362, 3.854], [-7.712, -0.0, 5.779], [-9.64, -4.094, 5.769], [-3.857, -10.908, 5.782], [-1.934, -4.091, 5.781], [-3.854, -0.005, 5.79], [-5.783, -4.081, 5.785], [-7.705, -5.445, 5.767], [-5.783, 1.355, 5.775], [-3.863, -5.452, 5.787], [-5.779, -9.541, 5.787], [-7.711, -6.834, 7.665], [-7.72, -1.359, 7.701], [-7.708, 4.07, 7.706], [-3.866, -6.804, 7.728], [-3.856, -1.357, 7.73], [-9.646, -2.709, 7.675], [-5.789, -2.711, 7.715], [-1.94, -2.725, 7.707], [-5.781, 2.71, 7.708], [-5.777, -8.185, 7.726], [-7.708, -5.466, 9.567], [-7.716, 0.003, 9.632], [-7.696, 5.448, 9.616], [-3.895, -5.434, 9.665], [-3.849, -0.008, 9.684], [-5.811, -4.081, 9.637], [-5.789, 1.326, 9.62], [-9.642, -4.08, 9.596], [-1.943, -4.095, 9.636], [-1.914, 1.344, 9.663], [-7.727, -6.917, 11.439], [-9.653, -2.569, 11.438], [-1.928, -2.574, 11.401], [-5.814, 2.656, 11.552], [-5.864, -2.753, 11.591], [-7.722, -1.248, 11.59], [-7.663, 4.143, 11.608], [-5.751, -8.223, 11.62], [-3.871, -6.699, 11.658], [-3.92, -1.33, 11.659], [-8.609, -4.781, 12.387], [-3.676, -4.928, 13.624], [-2.16, 0.778, 13.623], [-10.965, -5.472, 13.717], [-8.488, -0.222, 13.764], [-7.658, 2.476, 13.777], [-4.899, 1.603, 13.808], [-5.64, -1.132, 13.882], [-6.433, -3.917, 13.879], [-2.803, -2.147, 13.899], [-7.474, -6.7, 13.993], [-4.71, -7.639, 14.02], [-9.609, -2.934, 14.07], [-1.828, -3.926, 15.78], [-5.788, 3.442, 15.811], [-0.949, -1.128, 15.84], [-6.67, 0.682, 15.857], [-3.784, -0.245, 15.861], [-4.672, -3.028, 15.88], [-8.568, -4.826, 15.824], [-7.563, -2.054, 15.874], [-2.806, -6.562, 15.919], [-6.677, -8.481, 15.935], [-5.641, -5.716, 15.931], [-3.794, -9.367, 15.99], [-3.743, -4.783, 17.926], [-8.57, -0.232, 17.878], [-5.682, -1.158, 17.883], [-4.727, -7.523, 17.928], [-9.496, -2.982, 17.862], [-6.658, -3.885, 17.89], [-1.87, 0.635, 17.933], [-10.525, -5.72, 17.89], [-7.659, -6.603, 17.866], [-2.798, -2.085, 17.876], [-7.654, 2.484, 17.85], [-4.768, 1.583, 17.874], [-2.775, -6.627, 19.892], [-7.628, -2.052, 19.909], [-4.725, -2.972, 19.912], [-3.765, -9.343, 19.897], [-8.608, -4.781, 19.901], [-5.688, -5.701, 19.899], [-0.875, -1.16, 19.921], [-5.724, 3.392, 19.903], [-6.683, -8.411, 19.896], [-1.819, -3.873, 19.915], [-6.668, 0.672, 19.888], [-3.776, -0.247, 19.895], [-9.568, -2.972, 21.948], [-6.655, -3.874, 21.874], [-3.721, -4.785, 21.911], [-10.544, -5.666, 21.949], [-7.658, -6.608, 21.882], [-4.729, -7.53, 21.899], [-7.593, 2.481, 21.94], [-4.736, 1.571, 21.924], [-1.876, 0.686, 21.93], [-8.586, -0.239, 21.932], [-5.682, -1.126, 21.893], [-2.793, -2.037, 21.924]]}}, {"contact_face": "(311)", "contact_strains_percent": [4.6, -4.2], "area_angstrom2": 84.0, "formula": "Ag54Ga52P52", "electron_barrier_eV": 1.51, "hole_barrier_eV": 0.72, "interface_energy_J_per_m2": 1.04, "k_mesh": [4, 2, 1], "largest_force_eV_per_angstrom": 0.047, "relaxation_settled": true, "thickest_mixed_layer_angstrom": 0.0, "contact_atoms": 54, "contact_atoms_over_3.6_angstrom_from_the_semiconductors": 35, "structure_from_the_learned_potential": {"lattice_angstrom": [[3.854, 5.45, 0.0], [-11.561, 5.45, 0.0], [-1.885, 1.143, 36.628]], "species": ["Ag", "Ag", "Ag", "Ag", "Ag", "Ag", "Ag", "Ag", "Ag", "Ag", "Ag", "Ag", "Ag", "Ag", "Ag", "P", "Ga", "Ga", "P", "Ga", "P", "Ga", "P", "P", "P", "P", "P", "Ga", "Ga", "Ga", "Ga", "Ga", "Ga", "Ga", "Ga", "P", "P", "P", "P", "Ga", "P", "Ga", "P", "Ga", "P", "Ga", "P", "Ga", "P", "Ga", "P", "Ga", "P", "Ga", "P", "Ga", "P", "Ga", "P", "Ga", "P", "Ga", "P", "Ga", "P", "Ga", "P", "Ga", "P", "Ga", "P", "Ga", "P", "Ga", "P", "Ga", "P", "Ga", "P", "Ga", "P", "Ga", "P", "Ga", "P", "Ga", "P", "Ga", "P", "Ga", "P", "Ga", "P", "Ga", "P", "P", "P", "P", "P", "Ga", "Ga", "Ga", "Ga", "Ga", "Ga", "Ga", "Ga", "P", "P", "P", "P", "Ga", "P", "Ga", "Ga", "Ga", "P", "P", "P", "Ag", "Ag", "Ag", "Ag", "Ag", "Ag", "Ag", "Ag", "Ag", "Ag", "Ag", "Ag", "Ag", "Ag", "Ag", "Ag", "Ag", "Ag", "Ag", "Ag", "Ag", "Ag", "Ag", "Ag", "Ag", "Ag", "Ag", "Ag", "Ag", "Ag", "Ag", "Ag", "Ag", "Ag", "Ag", "Ag", "Ag", "Ag", "Ag"], "cartesian_positions_angstrom": [[-8.831, 5.088, -15.342], [1.475, 5.085, -15.298], [-3.646, 5.068, -15.309], [-4.359, 7.824, -15.212], [-2.97, 2.39, -15.172], [-9.488, 7.804, -15.001], [-7.596, 9.884, -14.048], [-1.802, 7.122, -13.968], [-1.127, 4.41, -13.98], [-6.434, 4.377, -13.937], [-6.866, 7.151, -13.865], [-0.494, 1.674, -13.782], [-4.362, 6.231, -12.901], [0.749, 6.268, -12.869], [-9.362, 5.986, -12.781], [-7.742, 4.163, -11.656], [-1.936, 2.816, -11.596], [-9.614, 8.262, -11.578], [0.031, 4.169, -11.621], [-5.751, 8.133, -11.554], [-7.648, 9.553, -11.602], [-1.913, 8.236, -11.551], [-3.859, 4.184, -11.595], [-9.618, 6.828, -9.665], [-1.917, 1.395, -9.667], [-1.941, 6.829, -9.649], [-5.761, 6.795, -9.608], [-7.696, 10.926, -9.661], [-7.686, 5.444, -9.654], [-0.006, 5.486, -9.631], [-3.844, 5.425, -9.596], [-9.629, 8.191, -7.717], [-1.913, 2.732, -7.704], [-5.783, 8.182, -7.703], [-1.923, 8.183, -7.707], [-7.707, 9.554, -7.726], [0.005, 4.103, -7.714], [-7.707, 4.09, -7.714], [-3.841, 4.079, -7.674], [-7.707, 5.449, -5.786], [-5.784, 6.816, -5.776], [-3.853, 5.456, -5.77], [-1.924, 6.813, -5.781], [0.006, -0.001, -5.786], [-9.632, 6.82, -5.789], [0.005, 5.454, -5.78], [-1.918, 1.362, -5.781], [-5.781, 8.175, -3.854], [-7.708, 4.088, -3.854], [-5.781, 2.725, -3.854], [-3.854, 4.088, -3.854], [1.927, 2.725, -3.854], [-7.708, 9.538, -3.854], [-1.927, 2.725, -3.854], [0.0, 4.088, -3.854], [-7.708, 5.45, -1.927], [-5.781, 6.812, -1.927], [-3.854, 5.45, -1.927], [-1.927, 6.812, -1.927], [0.0, 0.0, -1.927], [-9.634, 6.812, -1.927], [0.0, 5.45, -1.927], [-1.927, 1.362, -1.927], [-5.781, 8.175, 0.0], [-7.708, 4.088, 0.0], [-1.927, 8.175, 0.0], [-3.854, 4.088, 0.0], [1.927, 2.725, 0.0], [-7.708, 9.538, 0.0], [-1.927, 2.725, 0.0], [0.0, 4.088, 0.0], [-7.708, 5.45, 1.927], [-5.781, 6.812, 1.927], [-3.854, 5.45, 1.927], [-1.927, 6.812, 1.927], [0.0, 0.0, 1.927], [-9.634, 6.812, 1.927], [0.0, 5.45, 1.927], [-1.927, 1.362, 1.927], [-5.781, 8.175, 3.854], [-7.708, 4.088, 3.854], [-5.781, 2.725, 3.854], [-3.854, 4.088, 3.854], [1.927, 2.725, 3.854], [-7.708, 9.538, 3.854], [-1.927, 2.725, 3.854], [0.0, 4.088, 3.854], [-7.711, 5.448, 5.782], [-5.781, 6.805, 5.776], [-3.856, 5.442, 5.791], [-1.933, 6.812, 5.784], [-0.007, 0.003, 5.768], [-9.639, 6.807, 5.775], [-0.005, 5.448, 5.782], [-1.935, 1.364, 5.784], [-7.713, 9.524, 7.672], [-0.008, 4.089, 7.709], [-7.717, 4.089, 7.714], [-3.867, 4.088, 7.73], [-9.643, 8.175, 7.696], [-5.783, 8.171, 7.695], [-1.938, 2.73, 7.715], [-1.939, 8.176, 7.712], [-7.736, 10.87, 9.592], [-7.727, 5.459, 9.637], [-0.006, 5.443, 9.641], [-3.85, 5.44, 9.671], [-9.662, 6.8, 9.624], [-1.938, 1.356, 9.64], [-5.778, 6.815, 9.649], [-1.942, 6.819, 9.663], [-9.661, 8.206, 11.505], [-7.753, 9.598, 11.572], [-5.827, 8.282, 11.516], [-1.951, 8.234, 11.586], [-1.907, 2.711, 11.574], [-0.024, 4.16, 11.637], [-7.714, 4.182, 11.673], [-3.857, 4.122, 11.674], [-1.365, 6.035, 12.809], [-6.498, 6.115, 12.829], [-0.088, 0.791, 12.865], [1.162, 5.248, 13.831], [-9.079, 5.305, 13.862], [-3.953, 5.291, 13.891], [-3.271, 2.522, 13.897], [-4.668, 7.982, 13.921], [-9.764, 7.967, 14.073], [-2.104, 7.313, 15.124], [-7.895, 10.001, 15.196], [-6.607, 4.544, 15.22], [-0.874, 1.848, 15.252], [-1.457, 4.544, 15.237], [-7.222, 7.305, 15.238], [1.064, 3.804, 16.449], [0.406, 6.501, 16.395], [-4.071, 3.778, 16.381], [-4.684, 6.501, 16.386], [-5.352, 9.246, 16.396], [-9.873, 6.486, 16.443], [2.915, 5.779, 17.717], [-1.579, 3.058, 17.717], [-2.206, 5.786, 17.687], [-2.847, 8.499, 17.671], [-7.342, 5.783, 17.708], [-7.993, 8.501, 17.704], [0.956, 2.302, 18.919], [0.3, 4.998, 18.936], [-4.176, 2.291, 18.883], [-4.799, 4.997, 18.889], [-5.442, 7.737, 18.883], [-9.951, 4.993, 18.903], [2.777, 4.269, 20.188], [-1.681, 1.584, 20.196], [-2.292, 4.28, 20.209], [-2.938, 7.02, 20.177], [-7.434, 4.293, 20.203], [-8.091, 7.006, 20.215]]}, "structure_relaxed_in_r2scan": {"lattice_angstrom": [[3.854, 5.45, 0.0], [-11.561, 5.45, 0.0], [-1.951, 1.042, 36.648]], "species": ["Ag", "Ag", "Ag", "Ag", "Ag", "Ag", "Ag", "Ag", "Ag", "Ag", "Ag", "Ag", "Ag", "Ag", "Ag", "P", "Ga", "Ga", "P", "Ga", "P", "Ga", "P", "P", "P", "P", "P", "Ga", "Ga", "Ga", "Ga", "Ga", "Ga", "Ga", "Ga", "P", "P", "P", "P", "Ga", "P", "Ga", "P", "Ga", "P", "Ga", "P", "Ga", "P", "Ga", "P", "Ga", "P", "Ga", "P", "Ga", "P", "Ga", "P", "Ga", "P", "Ga", "P", "Ga", "P", "Ga", "P", "Ga", "P", "Ga", "P", "Ga", "P", "Ga", "P", "Ga", "P", "Ga", "P", "Ga", "P", "Ga", "P", "Ga", "P", "Ga", "P", "Ga", "P", "Ga", "P", "Ga", "P", "Ga", "P", "P", "P", "P", "P", "Ga", "Ga", "Ga", "Ga", "Ga", "Ga", "Ga", "Ga", "P", "P", "P", "P", "Ga", "P", "Ga", "Ga", "Ga", "P", "P", "P", "Ag", "Ag", "Ag", "Ag", "Ag", "Ag", "Ag", "Ag", "Ag", "Ag", "Ag", "Ag", "Ag", "Ag", "Ag", "Ag", "Ag", "Ag", "Ag", "Ag", "Ag", "Ag", "Ag", "Ag", "Ag", "Ag", "Ag", "Ag", "Ag", "Ag", "Ag", "Ag", "Ag", "Ag", "Ag", "Ag", "Ag", "Ag", "Ag"], "cartesian_positions_angstrom": [[-8.794, 5.143, -15.359], [1.508, 5.125, -15.302], [-3.609, 5.113, -15.302], [-4.342, 7.864, -15.201], [-2.948, 2.422, -15.16], [-9.491, 7.833, -14.967], [-7.567, 9.906, -14.043], [-1.799, 7.133, -13.975], [-1.096, 4.432, -14.006], [-6.449, 4.39, -13.937], [-6.85, 7.172, -13.887], [-0.507, 1.69, -13.785], [-4.382, 6.219, -12.895], [0.769, 6.246, -12.855], [-9.304, 5.971, -12.775], [-7.766, 4.145, -11.625], [-1.949, 2.793, -11.605], [-9.632, 8.245, -11.588], [0.009, 4.147, -11.61], [-5.762, 8.113, -11.558], [-7.662, 9.52, -11.597], [-1.932, 8.219, -11.586], [-3.87, 4.164, -11.585], [-9.633, 6.815, -9.652], [-1.921, 1.381, -9.659], [-1.951, 6.816, -9.655], [-5.775, 6.775, -9.601], [-7.7, 10.909, -9.669], [-7.701, 5.434, -9.642], [-0.012, 5.476, -9.63], [-3.851, 5.41, -9.598], [-9.637, 8.188, -7.72], [-1.919, 2.721, -7.708], [-5.789, 8.173, -7.708], [-1.93, 8.174, -7.718], [-7.708, 9.547, -7.73], [-0.002, 4.098, -7.713], [-7.712, 4.081, -7.71], [-3.847, 4.07, -7.676], [-7.708, 5.446, -5.786], [-5.783, 6.813, -5.778], [-3.855, 5.45, -5.772], [-1.928, 6.813, -5.784], [0.002, -0.005, -5.788], [-9.634, 6.816, -5.79], [-0.001, 5.452, -5.779], [-1.921, 1.359, -5.78], [-5.781, 8.175, -3.854], [-7.708, 4.088, -3.854], [-5.781, 2.725, -3.854], [-3.854, 4.088, -3.854], [1.927, 2.725, -3.854], [-7.708, 9.538, -3.854], [-1.927, 2.725, -3.854], [0.0, 4.088, -3.854], [-7.708, 5.45, -1.927], [-5.781, 6.812, -1.927], [-3.854, 5.45, -1.927], [-1.927, 6.812, -1.927], [0.0, 0.0, -1.927], [-9.634, 6.812, -1.927], [0.0, 5.45, -1.927], [-1.927, 1.362, -1.927], [-5.781, 8.175, 0.0], [-7.708, 4.088, 0.0], [-1.927, 8.175, 0.0], [-3.854, 4.088, 0.0], [1.927, 2.725, 0.0], [-7.708, 9.538, 0.0], [-1.927, 2.725, 0.0], [0.0, 4.088, 0.0], [-7.708, 5.45, 1.927], [-5.781, 6.812, 1.927], [-3.854, 5.45, 1.927], [-1.927, 6.812, 1.927], [0.0, 0.0, 1.927], [-9.634, 6.812, 1.927], [0.0, 5.45, 1.927], [-1.927, 1.362, 1.927], [-5.781, 8.175, 3.854], [-7.708, 4.088, 3.854], [-5.781, 2.725, 3.854], [-3.854, 4.088, 3.854], [1.927, 2.725, 3.854], [-7.708, 9.538, 3.854], [-1.927, 2.725, 3.854], [0.0, 4.088, 3.854], [-7.711, 5.457, 5.777], [-5.776, 6.814, 5.778], [-3.852, 5.449, 5.789], [-1.927, 6.822, 5.786], [-0.006, 0.008, 5.766], [-9.638, 6.817, 5.777], [-0.0, 5.455, 5.778], [-1.93, 1.374, 5.783], [-7.708, 9.535, 7.67], [-0.004, 4.104, 7.703], [-7.708, 4.109, 7.71], [-3.856, 4.107, 7.731], [-9.643, 8.188, 7.702], [-5.775, 8.189, 7.698], [-1.933, 2.742, 7.717], [-1.932, 8.195, 7.715], [-7.728, 10.889, 9.584], [-7.714, 5.486, 9.63], [0.004, 5.471, 9.628], [-3.835, 5.461, 9.677], [-9.658, 6.823, 9.626], [-1.925, 1.383, 9.632], [-5.764, 6.84, 9.641], [-1.933, 6.848, 9.653], [-9.667, 8.214, 11.545], [-7.749, 9.618, 11.556], [-5.82, 8.294, 11.536], [-1.936, 8.252, 11.612], [-1.854, 2.678, 11.641], [-0.013, 4.201, 11.611], [-7.705, 4.208, 11.646], [-3.821, 4.119, 11.655], [-1.343, 6.051, 12.814], [-6.494, 6.115, 12.847], [-0.109, 0.813, 12.877], [1.178, 5.261, 13.828], [-9.077, 5.314, 13.83], [-3.937, 5.304, 13.872], [-3.252, 2.514, 13.918], [-4.672, 7.981, 13.948], [-9.765, 7.966, 14.1], [-2.097, 7.308, 15.132], [-7.882, 9.99, 15.187], [-6.619, 4.538, 15.233], [-0.874, 1.835, 15.273], [-1.445, 4.535, 15.225], [-7.214, 7.295, 15.256], [1.063, 3.804, 16.452], [0.41, 6.492, 16.405], [-4.066, 3.779, 16.378], [-4.684, 6.488, 16.396], [-5.34, 9.249, 16.403], [-9.867, 6.47, 16.445], [2.932, 5.761, 17.726], [-1.584, 3.037, 17.738], [-2.21, 5.765, 17.68], [-2.851, 8.479, 17.695], [-7.352, 5.766, 17.721], [-7.997, 8.482, 17.714], [0.95, 2.281, 18.919], [0.286, 4.974, 18.948], [-4.192, 2.269, 18.886], [-4.829, 4.969, 18.913], [-5.463, 7.715, 18.892], [-9.949, 4.962, 18.929], [2.744, 4.229, 20.199], [-1.708, 1.541, 20.221], [-2.322, 4.24, 20.22], [-2.956, 6.978, 20.188], [-7.462, 4.247, 20.238], [-8.119, 6.96, 20.241]]}}, {"contact_face": "(111)", "contact_strains_percent": [2.2, -6.1], "area_angstrom2": 84.0, "formula": "Ag72Ga52P52", "electron_barrier_eV": 1.35, "hole_barrier_eV": 0.88, "interface_energy_J_per_m2": 0.92, "k_mesh": [6, 2, 1], "largest_force_eV_per_angstrom": 0.039, "relaxation_settled": true, "thickest_mixed_layer_angstrom": 0.0, "contact_atoms": 72, "contact_atoms_over_3.6_angstrom_from_the_semiconductors": 48, "structure_from_the_learned_potential": {"lattice_angstrom": [[0.0, 5.45, 0.0], [-15.415, 0.0, 0.0], [5.414, -1.372, 39.786]], "species": ["Ag", "Ag", "Ag", "Ag", "Ag", "Ag", "Ag", "Ag", "Ag", "Ag", "Ag", "Ag", "Ag", "Ag", "Ag", "Ag", "Ag", "Ag", "Ag", "Ag", "Ag", "Ag", "Ag", "Ag", "P", "P", "Ga", "P", "Ga", "Ga", "Ga", "P", "P", "P", "P", "P", "Ga", "Ga", "Ga", "Ga", "Ga", "Ga", "Ga", "Ga", "P", "P", "P", "P", "Ga", "P", "Ga", "P", "Ga", "P", "Ga", "P", "Ga", "P", "Ga", "P", "Ga", "P", "Ga", "P", "Ga", "P", "Ga", "P", "Ga", "P", "Ga", "P", "Ga", "P", "Ga", "P", "Ga", "P", "Ga", "P", "Ga", "P", "Ga", "P", "Ga", "P", "Ga", "P", "Ga", "P", "Ga", "P", "Ga", "P", "Ga", "P", "Ga", "P", "Ga", "P", "Ga", "P", "Ga", "P", "P", "P", "P", "P", "Ga", "Ga", "Ga", "Ga", "Ga", "Ga", "Ga", "Ga", "P", "P", "P", "P", "Ga", "P", "Ga", "P", "Ga", "Ga", "P", "P", "Ag", "Ag", "Ag", "Ag", "Ag", "Ag", "Ag", "Ag", "Ag", "Ag", "Ag", "Ag", "Ag", "Ag", "Ag", "Ag", "Ag", "Ag", "Ag", "Ag", "Ag", "Ag", "Ag", "Ag", "Ag", "Ag", "Ag", "Ag", "Ag", "Ag", "Ag", "Ag", "Ag", "Ag", "Ag", "Ag", "Ag", "Ag", "Ag", "Ag", "Ag", "Ag", "Ag", "Ag", "Ag", "Ag", "Ag", "Ag"], "cartesian_positions_angstrom": [[-4.188, 3.143, -16.35], [-14.487, 3.208, -16.338], [-9.323, 3.159, -16.319], [-11.844, 1.775, -16.302], [-1.608, 4.503, -16.301], [-11.894, 4.52, -16.3], [-6.75, 1.758, -16.271], [-6.72, 4.503, -16.252], [-1.555, 1.75, -16.207], [-4.118, 0.428, -16.216], [-9.27, 0.418, -16.208], [-14.382, 0.489, -16.168], [-12.883, 3.102, -14.056], [-2.574, 3.129, -14.03], [-7.731, 3.067, -13.969], [-0.019, 4.623, -13.946], [-10.334, 4.508, -13.921], [-5.11, 4.502, -13.914], [-5.192, 1.758, -13.88], [-10.253, 1.762, -13.87], [-0.022, 1.856, -13.662], [-7.717, 0.368, -13.546], [-2.608, 0.469, -13.387], [-12.835, 0.447, -13.406], [-11.613, 4.174, -11.643], [-3.781, 4.173, -11.637], [-9.62, 2.827, -11.528], [-7.694, 4.207, -11.562], [-5.774, 2.825, -11.524], [-13.492, 2.67, -11.51], [-1.897, 2.672, -11.498], [0.012, 4.064, -11.535], [-9.642, 1.389, -9.66], [-5.756, 1.388, -9.657], [-1.919, 1.331, -9.598], [-13.478, 1.331, -9.605], [-11.553, 5.45, -9.643], [-3.844, 5.452, -9.638], [0.009, 5.43, -9.618], [-7.7, 5.512, -9.611], [-5.775, 2.736, -7.706], [-9.628, 2.736, -7.708], [-13.478, 2.725, -7.694], [-1.923, 2.727, -7.69], [-11.551, 4.088, -7.715], [-3.852, 4.088, -7.712], [-7.702, 4.103, -7.714], [-15.408, 4.077, -7.691], [-11.553, -0.001, -5.781], [-13.48, 1.357, -5.774], [-7.704, 0.001, -5.776], [-9.629, 1.364, -5.785], [-3.854, 0.0, -5.78], [-5.78, 1.364, -5.785], [0.005, 0.001, -5.773], [-1.926, 1.357, -5.773], [-9.634, 2.725, -3.854], [-11.561, 4.088, -3.854], [-5.781, 2.725, -3.854], [-7.708, 4.088, -3.854], [-1.927, 2.725, -3.854], [-3.854, 4.088, -3.854], [-13.488, 2.725, -3.854], [0.0, 4.088, -3.854], [-7.708, 0.0, -1.927], [-9.634, 1.362, -1.927], [-3.854, 0.0, -1.927], [-5.781, 1.362, -1.927], [0.0, 0.0, -1.927], [-1.927, 1.362, -1.927], [-11.561, 0.0, -1.927], [-13.488, 1.362, -1.927], [-5.781, 2.725, 0.0], [-7.708, 4.088, 0.0], [-1.927, 2.725, 0.0], [-3.854, 4.088, 0.0], [-13.488, 2.725, 0.0], [0.0, 4.088, 0.0], [-9.634, 2.725, 0.0], [-11.561, 4.088, 0.0], [-3.854, 0.0, 1.927], [-5.781, 1.362, 1.927], [0.0, 0.0, 1.927], [-1.927, 1.362, 1.927], [-11.561, 0.0, 1.927], [-13.488, 1.362, 1.927], [-7.708, 0.0, 1.927], [-9.634, 1.362, 1.927], [-1.927, 2.725, 3.854], [-3.854, 4.088, 3.854], [-13.488, 2.725, 3.854], [0.0, 4.088, 3.854], [-9.634, 2.725, 3.854], [-11.561, 4.088, 3.854], [-5.781, 2.725, 3.854], [-7.708, 4.088, 3.854], [-0.004, -0.002, 5.776], [-1.934, 1.355, 5.774], [-11.56, -0.002, 5.782], [-13.489, 1.354, 5.771], [-7.71, -0.001, 5.776], [-9.634, 1.361, 5.782], [-3.86, -0.003, 5.784], [-5.786, 1.362, 5.783], [-0.008, 4.069, 7.691], [-7.714, 4.095, 7.709], [-11.565, 4.08, 7.71], [-3.863, 4.083, 7.716], [-1.936, 2.718, 7.697], [-13.493, 2.718, 7.691], [-5.785, 2.73, 7.708], [-9.641, 2.73, 7.706], [-7.718, 5.503, 9.606], [-0.012, 5.415, 9.624], [-11.569, 5.438, 9.64], [-3.862, 5.443, 9.646], [-13.497, 1.314, 9.594], [-1.937, 1.322, 9.608], [-9.661, 1.375, 9.649], [-5.775, 1.378, 9.655], [-13.512, 2.652, 11.492], [-15.419, 4.044, 11.54], [-1.924, 2.662, 11.512], [-7.725, 4.194, 11.556], [-5.799, 2.818, 11.52], [-9.642, 2.805, 11.52], [-11.631, 4.154, 11.635], [-3.806, 4.164, 11.645], [-2.634, 0.452, 13.414], [-12.878, 0.494, 13.38], [-7.76, 0.386, 13.519], [-0.053, 1.869, 13.674], [-5.142, 4.515, 13.909], [-10.365, 4.526, 13.908], [-5.224, 1.768, 13.874], [-10.285, 1.779, 13.878], [-0.03, 4.635, 13.942], [-7.749, 3.083, 13.967], [-12.896, 3.157, 14.025], [-2.598, 3.115, 14.046], [-1.09, 0.478, 16.171], [-13.92, 1.744, 16.189], [-6.207, 0.414, 16.201], [-11.356, 0.427, 16.214], [-8.752, 4.502, 16.256], [-8.726, 1.756, 16.262], [-3.582, 4.515, 16.302], [-13.863, 4.497, 16.312], [-3.628, 1.769, 16.29], [-6.15, 3.155, 16.317], [-0.991, 3.2, 16.327], [-11.284, 3.143, 16.346], [-1.977, 4.528, 18.705], [-1.991, 1.793, 18.664], [-4.57, 0.423, 18.669], [-7.131, 4.52, 18.684], [-4.548, 3.154, 18.715], [-7.127, 1.785, 18.669], [-9.705, 0.417, 18.658], [-12.248, 4.511, 18.714], [-9.683, 3.142, 18.709], [-12.292, 1.774, 18.653], [-14.845, 0.419, 18.65], [-14.823, 3.142, 18.709], [-2.943, 0.421, 21.103], [-2.918, 3.152, 21.109], [-5.51, 1.784, 21.07], [-8.08, 0.432, 21.105], [-5.491, 4.51, 21.111], [-8.071, 3.163, 21.09], [-10.664, 1.772, 21.062], [-13.2, 0.41, 21.111], [-10.62, 4.506, 21.143], [-13.21, 3.143, 21.089], [-0.382, 1.768, 21.071], [-0.35, 4.502, 21.128]]}, "structure_relaxed_in_r2scan": {"lattice_angstrom": [[0.0, 5.45, 0.0], [-15.415, 0.0, 0.0], [5.432, -1.321, 39.771]], "species": ["Ag", "Ag", "Ag", "Ag", "Ag", "Ag", "Ag", "Ag", "Ag", "Ag", "Ag", "Ag", "Ag", "Ag", "Ag", "Ag", "Ag", "Ag", "Ag", "Ag", "Ag", "Ag", "Ag", "Ag", "P", "P", "Ga", "P", "Ga", "Ga", "Ga", "P", "P", "P", "P", "P", "Ga", "Ga", "Ga", "Ga", "Ga", "Ga", "Ga", "Ga", "P", "P", "P", "P", "Ga", "P", "Ga", "P", "Ga", "P", "Ga", "P", "Ga", "P", "Ga", "P", "Ga", "P", "Ga", "P", "Ga", "P", "Ga", "P", "Ga", "P", "Ga", "P", "Ga", "P", "Ga", "P", "Ga", "P", "Ga", "P", "Ga", "P", "Ga", "P", "Ga", "P", "Ga", "P", "Ga", "P", "Ga", "P", "Ga", "P", "Ga", "P", "Ga", "P", "Ga", "P", "Ga", "P", "Ga", "P", "P", "P", "P", "P", "Ga", "Ga", "Ga", "Ga", "Ga", "Ga", "Ga", "Ga", "P", "P", "P", "P", "Ga", "P", "Ga", "P", "Ga", "Ga", "P", "P", "Ag", "Ag", "Ag", "Ag", "Ag", "Ag", "Ag", "Ag", "Ag", "Ag", "Ag", "Ag", "Ag", "Ag", "Ag", "Ag", "Ag", "Ag", "Ag", "Ag", "Ag", "Ag", "Ag", "Ag", "Ag", "Ag", "Ag", "Ag", "Ag", "Ag", "Ag", "Ag", "Ag", "Ag", "Ag", "Ag", "Ag", "Ag", "Ag", "Ag", "Ag", "Ag", "Ag", "Ag", "Ag", "Ag", "Ag", "Ag"], "cartesian_positions_angstrom": [[-4.201, 3.125, -16.341], [-14.504, 3.186, -16.341], [-9.331, 3.137, -16.3], [-11.852, 1.766, -16.309], [-1.609, 4.495, -16.303], [-11.894, 4.515, -16.294], [-6.751, 1.754, -16.29], [-6.729, 4.502, -16.238], [-1.567, 1.737, -16.221], [-4.124, 0.404, -16.223], [-9.275, 0.399, -16.214], [-14.39, 0.465, -16.183], [-12.897, 3.089, -14.08], [-2.582, 3.12, -14.049], [-7.734, 3.064, -13.96], [-0.019, 4.62, -13.94], [-10.359, 4.506, -13.914], [-5.09, 4.511, -13.9], [-5.21, 1.757, -13.908], [-10.246, 1.752, -13.882], [-0.029, 1.845, -13.677], [-7.716, 0.36, -13.538], [-2.602, 0.473, -13.328], [-12.85, 0.448, -13.337], [-11.617, 4.167, -11.616], [-3.771, 4.166, -11.607], [-9.608, 2.829, -11.553], [-7.688, 4.211, -11.544], [-5.774, 2.812, -11.562], [-13.478, 2.643, -11.535], [-1.91, 2.643, -11.525], [0.013, 4.028, -11.534], [-9.641, 1.404, -9.662], [-5.754, 1.404, -9.659], [-1.915, 1.333, -9.593], [-13.48, 1.333, -9.6], [-11.546, 5.464, -9.642], [-3.848, 5.464, -9.637], [0.01, 5.426, -9.634], [-7.696, 5.532, -9.614], [-5.773, 2.747, -7.718], [-9.629, 2.747, -7.719], [-13.48, 2.73, -7.701], [-1.92, 2.731, -7.697], [-11.553, 4.096, -7.714], [-3.848, 4.096, -7.71], [-7.701, 4.113, -7.717], [-15.407, 4.083, -7.695], [-11.553, 0.004, -5.783], [-13.48, 1.363, -5.775], [-7.704, 0.005, -5.779], [-9.627, 1.371, -5.789], [-3.855, 0.005, -5.782], [-5.781, 1.371, -5.788], [0.005, 0.005, -5.778], [-1.926, 1.363, -5.773], [-9.634, 2.725, -3.854], [-11.561, 4.088, -3.854], [-5.781, 2.725, -3.854], [-7.708, 4.088, -3.854], [-1.927, 2.725, -3.854], [-3.854, 4.088, -3.854], [-13.488, 2.725, -3.854], [0.0, 4.088, -3.854], [-7.708, 0.0, -1.927], [-9.634, 1.362, -1.927], [-3.854, 0.0, -1.927], [-5.781, 1.362, -1.927], [0.0, 0.0, -1.927], [-1.927, 1.362, -1.927], [-11.561, 0.0, -1.927], [-13.488, 1.362, -1.927], [-5.781, 2.725, 0.0], [-7.708, 4.088, 0.0], [-1.927, 2.725, 0.0], [-3.854, 4.088, 0.0], [-13.488, 2.725, 0.0], [0.0, 4.088, 0.0], [-9.634, 2.725, 0.0], [-11.561, 4.088, 0.0], [-3.854, 0.0, 1.927], [-5.781, 1.362, 1.927], [0.0, 0.0, 1.927], [-1.927, 1.362, 1.927], [-11.561, 0.0, 1.927], [-13.488, 1.362, 1.927], [-7.708, 0.0, 1.927], [-9.634, 1.362, 1.927], [-1.927, 2.725, 3.854], [-3.854, 4.088, 3.854], [-13.488, 2.725, 3.854], [0.0, 4.088, 3.854], [-9.634, 2.725, 3.854], [-11.561, 4.088, 3.854], [-5.781, 2.725, 3.854], [-7.708, 4.088, 3.854], [-0.006, 0.001, 5.78], [-1.936, 1.359, 5.774], [-11.562, -0.0, 5.784], [-13.49, 1.358, 5.772], [-7.712, 0.0, 5.78], [-9.635, 1.365, 5.787], [-3.863, -0.001, 5.785], [-5.789, 1.365, 5.787], [-0.01, 4.074, 7.695], [-7.716, 4.103, 7.718], [-11.57, 4.085, 7.712], [-3.864, 4.088, 7.717], [-1.937, 2.72, 7.702], [-13.498, 2.72, 7.698], [-5.788, 2.738, 7.717], [-9.645, 2.736, 7.718], [-7.723, 5.521, 9.614], [-0.017, 5.415, 9.635], [-11.575, 5.447, 9.642], [-3.871, 5.453, 9.647], [-13.506, 1.317, 9.592], [-1.94, 1.323, 9.6], [-9.668, 1.387, 9.658], [-5.778, 1.39, 9.66], [-13.519, 2.628, 11.52], [-15.437, 4.016, 11.532], [-1.944, 2.629, 11.537], [-7.735, 4.194, 11.542], [-5.809, 2.824, 11.539], [-9.648, 2.802, 11.55], [-11.651, 4.14, 11.61], [-3.805, 4.153, 11.622], [-2.612, 0.453, 13.326], [-12.871, 0.472, 13.315], [-7.754, 0.367, 13.526], [-0.034, 1.848, 13.67], [-5.11, 4.5, 13.919], [-10.38, 4.513, 13.906], [-5.223, 1.752, 13.88], [-10.261, 1.764, 13.9], [-0.023, 4.613, 13.94], [-7.737, 3.073, 13.956], [-12.884, 3.12, 14.05], [-2.574, 3.1, 14.072], [-1.088, 0.472, 16.164], [-13.92, 1.74, 16.209], [-6.206, 0.408, 16.203], [-11.358, 0.419, 16.208], [-8.745, 4.507, 16.243], [-8.732, 1.767, 16.281], [-3.576, 4.521, 16.3], [-13.863, 4.494, 16.314], [-3.629, 1.776, 16.298], [-6.146, 3.148, 16.306], [-0.979, 3.197, 16.344], [-11.278, 3.142, 16.355], [-1.98, 4.527, 18.71], [-1.982, 1.789, 18.667], [-4.565, 0.43, 18.663], [-7.125, 4.52, 18.679], [-4.546, 3.159, 18.705], [-7.118, 1.785, 18.659], [-9.701, 0.42, 18.645], [-12.251, 4.512, 18.717], [-9.679, 3.146, 18.715], [-12.281, 1.77, 18.644], [-14.84, 0.423, 18.648], [-14.818, 3.142, 18.711], [-2.942, 0.432, 21.098], [-2.92, 3.156, 21.104], [-5.505, 1.801, 21.07], [-8.08, 0.444, 21.081], [-5.491, 4.527, 21.099], [-8.062, 3.172, 21.083], [-10.661, 1.785, 21.057], [-13.203, 0.419, 21.108], [-10.618, 4.523, 21.125], [-13.201, 3.145, 21.079], [-0.378, 1.786, 21.074], [-0.348, 4.516, 21.105]]}}], "run_times": ["structure search with the learned potential PET-MAD, 8 runs (78 to 216 atoms): 411 to 990 s each on 16 vCPUs (AMD EPYC).", "r²SCAN relaxation in our DFT code, 3 runs (158 to 176 atoms): 201 to 545 s each on 16 vCPUs (AMD EPYC).", "r²SCAN single point in our DFT code (170 atoms): 863 s on 60 vCPUs (Intel Xeon).", "r²SCAN relaxation in our DFT code (216 atoms): 186 s on 60 vCPUs (AMD EPYC).", "r²SCAN single point in our DFT code, 2 runs (176 to 216 atoms): 158 to 206 s each on 60 vCPUs (AMD EPYC).", "r²SCAN single point in our DFT code (158 atoms): 207 s on 16 vCPUs (AMD EPYC)."]}